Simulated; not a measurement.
{"formula": "La2ScIr4Ge3", "space_group": "P-4m2", "property": "Mössbauer parameters", "of": {"nucleus": "193Ir"}, "method": {"name": "r²SCAN", "program": "dft", "known_error": "These runs use's own PAW data, which differ from the ground state's."}, "notes": ["Spin–orbit coupling is left out, which can move the gradients at and beside Ir. In our tests it moved some heavy elements' by next to nothing, and Bi's in Bi₂Se₃ by over half."], "values": {"sites": {"Ir1": {"isomer_shift_mm_per_s": -0.4, "quadrupole_splitting_mm_per_s": 1.94, "Vzz_1e21_V_per_m2": 12.6, "asymmetry": 0, "Vzz_axis": "along c"}, "Ir2": {"isomer_shift_mm_per_s": -0.43, "quadrupole_splitting_mm_per_s": 1.15, "Vzz_1e21_V_per_m2": 7.45, "asymmetry": 0, "Vzz_axis": "along c"}, "Ir3": {"isomer_shift_mm_per_s": 1.22, "quadrupole_splitting_mm_per_s": 6.19, "Vzz_1e21_V_per_m2": 40.1, "asymmetry": 0.09, "Vzz_axis": "at right angles to c"}}, "mean_isomer_shift_mm_per_s": 0.4}, "structure": {"cell": {"a": 4.191, "c": 10.948}, "sites": [["La", "2g", 0, 0.5, 0.259], ["Sc", "1a", 0, 0, 0], ["Ir", "1c", 0.5, 0.5, 0.5], ["Ir", "1d", 0, 0, 0.5], ["Ir", "2g", 0, 0.5, 0.8513], ["Ge", "1b", 0.5, 0.5, 0], ["Ge", "2g", 0, 0.5, 0.6227]], "relaxed_in": "r²SCAN", "starting_structure": "a calculated one from the Alexandria database"}, "ground_state": {"method": "r²SCAN", "program": "dft", "energy_above_hull_meV_per_atom": 18, "magnetic_order": "none"}, "notes_on_the_results": {"notes": ["The parameters are for atoms at rest. Velocities are for the γ ray of 73 keV. The splitting has the sign of eQVzz, for the ground level's tabulated quadrupole moment Q of +751 mb (Stone, IAEA, INDC(NDS)-0833, 2021). A site's number counts its element's sites in the structure's order.", "By Löwdin's projections in the DFT code, Ir1's d orbitals hold 8.08 electrons, and dxy + dx²−y² − (dxz + dyz)/2 − dz² is −0.19, with z along the axis of Vzz; Ir2's d orbitals hold 8.06 electrons, and dxy + dx²−y² − (dxz + dyz)/2 − dz² is −0.14, with z along the axis of Vzz; Ir3's d orbitals hold 8.16 electrons, and dxy + dx²−y² − (dxz + dyz)/2 − dz² is −0.08, with z along the axis of Vzz. These counts move charge from anions to cations, so they compare only between sites with like neighbours, and to about 0.03 electron. A positive imbalance makes Vzz more positive, but uneven p orbitals, which aren't counted, often outweigh it.", "The isomer shift is against Ir metal, from the density at the nucleus by a straight line that is fitted to the measured shifts of 7 sites. So few sites make the known error itself unsure, and five of them are complex ions, which we calculated in salts of our own choice."]}, "run_times": {"this_property": ["r²SCAN single point with electric field gradients (10 atoms, 1,960 k-points): 4.3 min on 4 vCPUs (Intel Xeon).", "r²SCAN single point with electric field gradients on a coarser k-mesh as a check (10 atoms, 968 k-points): 50 s on 4 vCPUs (Intel Xeon).", "r²SCAN single point (10 atoms, 432 k-points): 33 s on 4 vCPUs (AMD EPYC).", "Together these used 23 vCPU-minutes."]}}